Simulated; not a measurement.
{"formula": "Ca7CrN6", "space_group": "Pbcn", "property": "electric field gradients and quadrupole couplings", "method": {"name": "r²SCAN", "program": "dft", "known_error": "In our tests on 74 crystals, none a known magnet or with a U, 83 quadrupole couplings lay typically 10% from the measured ones, but small ones can be far off, and in four salts with nearly degenerate d orbitals Fe's Mössbauer splittings were mostly 1.6 to 3 times too large."}, "notes": ["The gradients are for atoms at rest. Vzz is the tensor's principal value of largest size. A coupling is the size of eQVzz/h, for the isotope's tabulated quadrupole moment Q (Stone, IAEA, INDC(NDS)-0833, 2021). A site's number counts its element's sites in the structure's order.", "The remaining notes are on the crystal's structure and ground state.", "r²SCAN can choose the wrong magnetic order, or give one to a crystal that really has none."], "caution": "Some of these results are doubtful; see the notes after them.", "values": {"sites": {"Ca1": {"Vzz_1e21_V_per_m2": -6.86, "asymmetry": 0.17, "isotope": "43Ca", "quadrupole_coupling_size_MHz": 6.77, "highest_NQR_line_MHz": 1.45}, "Ca2": {"Vzz_1e21_V_per_m2": -3.12, "asymmetry": 0.93, "isotope": "43Ca", "quadrupole_coupling_size_MHz": 3.07, "highest_NQR_line_MHz": 0.597}, "Ca3": {"Vzz_1e21_V_per_m2": 2.53, "asymmetry": 0.44, "isotope": "43Ca", "quadrupole_coupling_size_MHz": 2.49, "highest_NQR_line_MHz": 0.523}, "Ca4": {"Vzz_1e21_V_per_m2": -4.48, "asymmetry": 0.48, "isotope": "43Ca", "quadrupole_coupling_size_MHz": 4.42, "highest_NQR_line_MHz": 0.923}, "Cr": {"Vzz_1e21_V_per_m2": 1.01, "asymmetry": 0.97, "isotope": "53Cr", "quadrupole_coupling_size_MHz": 3.67, "highest_NQR_line_MHz": 2.1}, "N1": {"Vzz_1e21_V_per_m2": 1.9, "asymmetry": 0.47, "Vzz_axis": "at 82° to its shortest bond (to Cr)", "isotope": "14N", "quadrupole_coupling_size_MHz": 0.941, "highest_NQR_line_MHz": 0.815}, "N2": {"Vzz_1e21_V_per_m2": -0.89, "asymmetry": 0.98, "isotope": "14N", "quadrupole_coupling_size_MHz": 0.441, "highest_NQR_line_MHz": 0.439}, "N3": {"Vzz_1e21_V_per_m2": -1.85, "asymmetry": 0.78, "Vzz_axis": "at 47° to its shortest bond (to Ca)", "isotope": "14N", "quadrupole_coupling_size_MHz": 0.913, "highest_NQR_line_MHz": 0.862}}}, "structure": {"cell": {"a": 10.84, "b": 6.178, "c": 13.008}, "sites": [["Ca", "4c", 0, 0.0581, 0.25], ["Ca", "8d", 0.0377, 0.2316, 0.523], ["Ca", "8d", 0.2051, 0.3917, 0.1179], ["Ca", "8d", 0.2303, 0.3524, 0.8734], ["Cr", "4c", 0, 0.5661, 0.25], ["N", "8d", 0.0488, 0.3933, 0.3574], ["N", "8d", 0.1296, 0.2571, 0.7075], ["N", "8d", 0.1661, 0.0919, 0.9952]], "relaxed_in": "r²SCAN", "starting_structure": "a calculated one from the Materials Project"}, "ground_state": {"method": "r²SCAN", "program": "dft", "energy_above_hull_meV_per_atom": 36, "magnetic_order": "antiferromagnetic"}, "notes_on_the_results": {"notes": ["By Löwdin's projections, N1's p orbital along the axis of Vzz holds 1.41 electrons, and the two across it 1.43 each on average; N2's p orbital along the axis of Vzz holds 1.42 electrons, and the two across it 1.43 each on average; N3's p orbital along the axis of Vzz holds 1.48 electrons, and the two across it 1.42 each on average. These counts move charge from anions to cations, so they compare only between sites with like neighbours, and to about 0.03 electron. In our tests an imbalance of under 0.2 electron followed the gradient poorly.", "The gradients are those of the magnetic state, whose order, uneven filling of the orbitals or slight distortion can give a site a gradient or an asymmetry that the structure's symmetry forbids. Where it makes a site's atoms differ, the largest is given. Vzz runs from +0.95 to +1.01 at Cr. An NQR line leaves out the hyperfine field of that order, which would split it.", "Where the asymmetry is near 1, Vzz's sign and axis say little.", "The remaining notes are on the crystal's structure and ground state.", "Without a U, the gap in r²SCAN of a compound with moments on an open d shell can be several times too narrow."]}, "run_times": {"this_property": ["r²SCAN single point with electric field gradients (112 atoms, 36 k-points, spin-polarised): 13 min on 16 vCPUs (Intel Xeon).", "r²SCAN single point (112 atoms, 36 k-points, spin-polarised): 15 min on 16 vCPUs (Intel Xeon).", "Together these used 7.5 vCPU-hours."]}}